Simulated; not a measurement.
{"material": "amorphous As₁₆Se₄₈S₂₆Te₁₀", "nominal_atomic_percent": {"As": 16.0, "S": 26.0, "Se": 48.0, "Te": 10.0}, "how_its_cells_were_made": "A learned potential (a NEP) cooled 6 melts of about 100 atoms (starting temperature 1200 K) at 0.7 K/ps, under 0.3 GPa, and another, PET-MAD, annealed them. VASP, in r²SCAN+rVV10 without spin, then relaxed each glass's atoms and volume at 0 K. The melts were cooled under a load, which was chosen to bring six trial glasses near their measured densities. So fast a quench leaves more disorder than a real glass has, and the composition may really crystallise or unmix.", "cell": "Number 2 of 5. One cell's values scatter about the glass's.", "atoms_in_the_cell": {"As": 16, "S": 26, "Se": 48, "Te": 10}, "structure": {"method": "A learned potential's quench, last relaxed in r²SCAN+rVV10 by our DFT code.", "cubic_cell_side_angstrom": 14.26, "positions_angstrom": {"As": [[1.31, 9.76, 10.8], [2.85, 13.85, 8.66], [1.11, 8.76, 7.4], [0.28, 14.21, 0.53], [5.06, 13.29, 13.51], [3.41, 7.74, 12.35], [11.46, 0.53, 2.7], [9.01, 7.15, 10.18], [0.74, 2.08, 6.65], [4.02, 5.21, 10.16], [8.9, 5.82, 1.2], [8.59, 12.9, 10.0], [4.52, 9.15, 0.83], [2.74, 10.56, 3.21], [1.98, 7.07, 4.24], [13.72, 4.09, 12.02]], "S": [[9.36, 9.5, 10.18], [10.33, 3.36, 12.02], [6.54, 11.7, 0.18], [2.82, 10.7, 0.99], [10.08, 10.09, 8.38], [8.27, 6.45, 13.36], [5.05, 6.03, 3.95], [5.14, 6.43, 11.62], [13.01, 1.23, 11.65], [12.76, 11.71, 2.88], [4.81, 9.46, 12.85], [7.55, 4.02, 1.26], [5.06, 14.03, 5.64], [13.53, 6.03, 4.89], [1.81, 6.83, 6.54], [7.23, 0.28, 10.97], [4.14, 7.92, 3.98], [0.52, 4.22, 10.03], [2.54, 1.67, 9.53], [11.2, 1.37, 8.72], [12.25, 0.56, 4.83], [5.77, 4.58, 0.37], [6.26, 12.23, 2.11], [8.79, 6.94, 7.99], [10.43, 9.32, 5.03], [5.59, 13.31, 11.3]], "Se": [[11.37, 6.53, 10.54], [10.81, 11.01, 1.88], [1.69, 2.87, 4.56], [8.99, 3.52, 10.3], [12.1, 6.01, 8.36], [10.36, 12.61, 0.26], [1.81, 1.19, 13.34], [8.55, 12.59, 4.84], [9.67, 3.62, 6.27], [3.2, 7.16, 0.42], [4.15, 9.87, 8.94], [8.06, 13.49, 2.64], [7.09, 3.75, 11.78], [7.75, 7.65, 2.31], [10.25, 7.12, 5.26], [5.25, 3.12, 10.53], [5.84, 2.91, 6.12], [11.83, 6.54, 3.57], [10.93, 8.78, 13.03], [0.0, 11.47, 9.68], [1.33, 3.49, 13.48], [12.23, 9.35, 8.66], [14.18, 9.23, 12.75], [0.8, 9.1, 3.72], [0.32, 6.26, 12.85], [13.1, 0.54, 9.47], [13.0, 3.89, 8.74], [4.25, 3.49, 1.58], [8.62, 8.63, 13.5], [2.79, 2.85, 7.7], [7.15, 12.23, 8.25], [7.16, 6.55, 4.34], [13.2, 1.77, 1.43], [5.43, 1.49, 1.96], [14.03, 11.46, 13.56], [1.63, 12.67, 3.7], [9.82, 13.99, 8.18], [12.0, 8.25, 0.8], [4.95, 6.11, 7.97], [1.57, 13.06, 10.59], [10.92, 1.2, 12.29], [5.2, 11.85, 5.51], [0.64, 7.79, 9.55], [10.23, 2.61, 2.74], [13.13, 9.28, 6.44], [2.22, 14.08, 1.93], [6.35, 0.96, 14.13], [1.13, 13.96, 6.93]], "Te": [[12.44, 12.38, 5.16], [6.15, 8.35, 8.37], [3.18, 10.8, 6.77], [8.06, 10.15, 4.88], [8.42, 2.19, 4.63], [6.74, 0.61, 7.23], [7.44, 4.71, 7.38], [12.99, 5.91, 0.58], [11.9, 12.19, 12.44], [13.77, 3.79, 3.72]]}}, "density": {"method": "The volume that VASP's r²SCAN+rVV10 gave after the learned potential's quench.", "known_error": "It was about 4% under the measured density in 32 chalcogenide glasses and films.", "g_per_cm3": 4.06}, "thermal_conductivity": {"method": "Calculated by the harmonic theory of Allen and Feldman, in r²SCAN+rVV10 without spin, by our plane-wave PAW DFT code. That relaxed the cell's atoms again at its volume, to 0.003 eV/Å, and found its force constants by perturbation theory, at 300 eV and Γ. They were interpolated to 4×4×4 wavevectors. The long-ranged forces of the Born charges are left out in this cell, where the filled and empty levels at that k-point, which may be a defect's, lie within 0.5 eV, and the levels there are smeared by 0.05 eV. A mode's diffusivity sums its couplings to the others by the heat flux, and we gave that sum's delta function a Gaussian's standard deviation of 0.39 meV, which is four spacings of the lower half of the modes. The modes have Bose–Einstein statistics, and the structure is frozen at every temperature. Anharmonicity, the long free paths of sound waves, any electrons' heat and a film's interfaces are left out.", "known_error": "It usually reads low, and it failed its check on changes. For about 35 chalcogenide glasses and films at room temperature, it gave a median of about 0.75 of the measured value, and 0.6 to 1.15 for eight in ten. Most bulk selenides read about 0.7, as did Ge₂Sb₂Te₅, the best-measured film, while one laboratory's films and two Te-rich glasses mostly read high. It followed the changes among bulk Ge–Ga–Se glasses, but among like tellurides it did worse than assuming none. Other temperatures are unchecked, and many such glasses soften or crystallise below 600 K.", "cautions": ["Some of these results are doubtful; see the notes after them."], "at_300_k_w_per_m_k": 0.15, "along_x_y_and_z_at_300_k_w_per_m_k": [0.134, 0.18, 0.137], "by_temperature_w_per_m_k": {"100 K": 0.14, "150 K": 0.146, "200 K": 0.148, "250 K": 0.15, "300 K": 0.15, "400 K": 0.151, "500 K": 0.151, "600 K": 0.152}, "notes_on_the_results": {"cautions": ["In this cell, some interpolated modes away from Γ are imaginary, and are left out."]}}, "notes_on_the_results": {"remarks": ["One melt gave no relaxation. The relaxation stalled."]}, "run_times": ["r²SCAN+rVV10 relaxation, perturbation theory and Allen–Feldman sums in our DFT code (100 atoms): 922 s on 16 vCPUs (AMD EPYC)."]}